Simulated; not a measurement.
{"series": "surface segregation, as the dopant changes (its sublattice: anion sites; crystal: GaAs; face: (111)A-2×2; cover: none)", "what_changes": "the dopant", "about": "These values are gathered from the members' own records, and the series may have further members that aren't given here. A pair of members is compared in the methods that have both. The methods disagree on it if two put it in opposite orders, each by more than any stated margin, and it's otherwise too close to tell if one is within that margin. Signs are counted likewise. A percentage is null where the mean size is within the margin. Agreement between methods doesn't show that they're right.", "quantities": [{"quantity": "the segregation energy from a deep layer to the lowest site in the outermost layer of the atoms that it replaces, with any cover left in place, in eV", "methods_and_checks": ["Plane-wave PAW DFT on slabs in the DFT code, with no zero-point terms. The structures were relaxed with r²SCAN+rVV10, and any other method is a single point on those. This sort of step missed our check against measurements. Against 6 measured segregation enthalpies on Si(001) and Ge(001), r²SCAN+rVV10 was off by 0.29 eV on average (53% of their mean size), and too low in 4. On the same structures the error was 0.30 eV (53%) in HSE06-D3(BJ), 0.26 eV (47%) in rev-vdW-DF2, 0.28 eV (51%) in RPBE. Of 9 differences over 0.3 eV between those cases, r²SCAN+rVV10 had the right sign in 8, and was off by 0.39 eV (72%) on average. The references are all one laboratory's, from growth that may not have reached equilibrium, and no compound was checked. RPBE has no dispersion term, so can put a state that dispersion binds, as it does a large adsorbed molecule, far too high. The methods' agreement is therefore also counted without it. "], "members": [{"member": "Bi", "r²SCAN+rVV10": -0.67, "HSE06-D3(BJ)": -0.62, "rev-vdW-DF2": -0.67, "RPBE": -0.69, "ωB97M-V": -0.57}, {"member": "C", "note": "Its own record lists a doubt. The program warned of one of its states in HSE06-D3(BJ).", "r²SCAN+rVV10": 0.05, "HSE06-D3(BJ)": -0.04, "rev-vdW-DF2": 0.07, "RPBE": -0.03}, {"member": "N", "r²SCAN+rVV10": -0.33, "HSE06-D3(BJ)": -0.4, "rev-vdW-DF2": -0.05, "RPBE": -0.16, "ωB97M-V": -0.36}, {"member": "O", "note": "Its own record lists a doubt.", "r²SCAN+rVV10": -1.14, "HSE06-D3(BJ)": -1.23, "rev-vdW-DF2": -0.91, "RPBE": -1.03}, {"member": "P", "r²SCAN+rVV10": 0.13, "HSE06-D3(BJ)": 0.11, "rev-vdW-DF2": 0.12, "RPBE": 0.11, "ωB97M-V": 0.13}, {"member": "S", "note": "Its own record lists a doubt. On a finer k-mesh, r²SCAN+rVV10 gives -0.57 eV.", "r²SCAN+rVV10": -0.6, "HSE06-D3(BJ)": -0.67, "rev-vdW-DF2": -0.35, "RPBE": -0.45}, {"member": "Sb", "r²SCAN+rVV10": -0.22, "HSE06-D3(BJ)": -0.19, "rev-vdW-DF2": -0.24, "RPBE": -0.24, "ωB97M-V": -0.13}, {"member": "Se", "note": "Its own record lists a doubt. On a finer k-mesh, r²SCAN+rVV10 gives -0.55 eV.", "r²SCAN+rVV10": -0.59, "HSE06-D3(BJ)": -0.63, "rev-vdW-DF2": -0.37, "RPBE": -0.46}, {"member": "Si", "note": "Its own record lists a doubt. The program warned of one of its states in HSE06-D3(BJ).", "r²SCAN+rVV10": -0.07, "HSE06-D3(BJ)": -0.13, "rev-vdW-DF2": 0.03, "RPBE": -0.01}, {"member": "Te", "note": "Its own record lists a doubt. On a finer k-mesh, r²SCAN+rVV10 gives -0.45 eV.", "r²SCAN+rVV10": -0.47, "HSE06-D3(BJ)": -0.47, "rev-vdW-DF2": -0.38, "RPBE": -0.34}], "agreement": {"margin": 0.03, "all methods but RPBE": {"on_each_member's_sign": {"agree": 8, "disagree": 1, "too_close_to_tell": 1}, "on_each_pair's_order": {"agree": 39, "disagree": 2, "too_close_to_tell": 4}}, "all methods": {"on_each_member's_sign": {"agree": 8, "disagree": 1, "too_close_to_tell": 1}, "on_each_pair's_order": {"agree": 38, "disagree": 2, "too_close_to_tell": 5}}, "HSE06-D3(BJ) against r²SCAN+rVV10": {"on_each_member's_sign": {"agree": 9, "disagree": 1}, "on_each_pair's_order": {"agree": 42, "disagree": 1, "too_close_to_tell": 2}, "mean_difference": -0.036, "mean_absolute_difference_as_percent_of_the_mean_size": 12.2, "mean_absolute_difference_in_changes_between_members_as_percent_of_their_mean_size": 12.9}, "rev-vdW-DF2 against r²SCAN+rVV10": {"on_each_member's_sign": {"agree": 9, "disagree": 0, "too_close_to_tell": 1}, "on_each_pair's_order": {"agree": 41, "disagree": 1, "too_close_to_tell": 3}, "mean_difference": 0.116, "mean_absolute_difference_as_percent_of_the_mean_size": 28.6, "mean_absolute_difference_in_changes_between_members_as_percent_of_their_mean_size": 30.8}, "ωB97M-V against r²SCAN+rVV10": {"on_each_member's_sign": {"agree": 4, "disagree": 0}, "on_each_pair's_order": {"agree": 6, "disagree": 0}, "mean_difference": 0.04, "mean_absolute_difference_as_percent_of_the_mean_size": 16.3, "mean_absolute_difference_in_changes_between_members_as_percent_of_their_mean_size": 19.1}, "RPBE against r²SCAN+rVV10": {"on_each_member's_sign": {"agree": 8, "disagree": 0, "too_close_to_tell": 2}, "on_each_pair's_order": {"agree": 42, "disagree": 1, "too_close_to_tell": 2}, "mean_difference": 0.061, "mean_absolute_difference_as_percent_of_the_mean_size": 20.8, "mean_absolute_difference_in_changes_between_members_as_percent_of_their_mean_size": 23.0}}}, {"quantity": "the segregation energy from a deep layer to the lowest site in the second outermost layer of the atoms that it replaces, with any cover left in place, in eV", "methods_and_checks": ["Plane-wave PAW DFT on slabs in the DFT code, with no zero-point terms. The structures were relaxed with r²SCAN+rVV10, and any other method is a single point on those. This sort of step missed our check against measurements. Against 6 measured segregation enthalpies on Si(001) and Ge(001), r²SCAN+rVV10 was off by 0.29 eV on average (53% of their mean size), and too low in 4. On the same structures the error was 0.30 eV (53%) in HSE06-D3(BJ), 0.26 eV (47%) in rev-vdW-DF2, 0.28 eV (51%) in RPBE. Of 9 differences over 0.3 eV between those cases, r²SCAN+rVV10 had the right sign in 8, and was off by 0.39 eV (72%) on average. The references are all one laboratory's, from growth that may not have reached equilibrium, and no compound was checked. RPBE has no dispersion term, so can put a state that dispersion binds, as it does a large adsorbed molecule, far too high. The methods' agreement is therefore also counted without it. "], "members": [{"member": "Bi", "r²SCAN+rVV10": -0.1, "HSE06-D3(BJ)": -0.09, "rev-vdW-DF2": -0.1, "RPBE": -0.12, "ωB97M-V": -0.1}, {"member": "C", "note": "Its own record lists a doubt. The program warned of one of its states in HSE06-D3(BJ).", "r²SCAN+rVV10": 0.14, "HSE06-D3(BJ)": 0.14, "rev-vdW-DF2": 0.15, "RPBE": 0.14}, {"member": "N", "r²SCAN+rVV10": 0.15, "HSE06-D3(BJ)": 0.15, "rev-vdW-DF2": 0.16, "RPBE": 0.15}, {"member": "O", "note": "Its own record lists a doubt.", "r²SCAN+rVV10": 0.01, "HSE06-D3(BJ)": 0.0, "rev-vdW-DF2": 0.01, "RPBE": -0.03}, {"member": "P", "r²SCAN+rVV10": 0.04, "HSE06-D3(BJ)": 0.04, "rev-vdW-DF2": 0.04, "RPBE": 0.05, "ωB97M-V": 0.04}, {"member": "S", "note": "Its own record lists a doubt. On a finer k-mesh, r²SCAN+rVV10 gives -0.13 eV. The program warned of one of its states in HSE06-D3(BJ).", "r²SCAN+rVV10": -0.1, "HSE06-D3(BJ)": -0.14, "rev-vdW-DF2": -0.07, "RPBE": -0.08}, {"member": "Sb", "r²SCAN+rVV10": -0.06, "HSE06-D3(BJ)": -0.06, "rev-vdW-DF2": -0.06, "RPBE": -0.07, "ωB97M-V": -0.06}, {"member": "Se", "note": "Its own record lists a doubt. On a finer k-mesh, r²SCAN+rVV10 gives -0.15 eV. The program warned of one of its states in HSE06-D3(BJ).", "r²SCAN+rVV10": -0.12, "HSE06-D3(BJ)": -0.15, "rev-vdW-DF2": -0.09, "RPBE": -0.1}, {"member": "Si", "note": "Its own record lists a doubt. The program warned of one of its states in HSE06-D3(BJ).", "r²SCAN+rVV10": -0.03, "HSE06-D3(BJ)": -0.04, "rev-vdW-DF2": -0.03, "RPBE": -0.04}, {"member": "Te", "note": "Its own record lists a doubt.", "r²SCAN+rVV10": -0.19, "HSE06-D3(BJ)": -0.2, "rev-vdW-DF2": -0.15, "RPBE": -0.15}], "agreement": {"margin": 0.03, "all methods but RPBE": {"on_each_member's_sign": {"agree": 8, "disagree": 0, "too_close_to_tell": 2}, "on_each_pair's_order": {"agree": 36, "disagree": 0, "too_close_to_tell": 9}}, "all methods": {"on_each_member's_sign": {"agree": 8, "disagree": 0, "too_close_to_tell": 2}, "on_each_pair's_order": {"agree": 34, "disagree": 1, "too_close_to_tell": 10}}, "HSE06-D3(BJ) against r²SCAN+rVV10": {"on_each_member's_sign": {"agree": 8, "disagree": 0, "too_close_to_tell": 2}, "on_each_pair's_order": {"agree": 38, "disagree": 0, "too_close_to_tell": 7}, "mean_difference": -0.009, "mean_absolute_difference_as_percent_of_the_mean_size": 11.7, "mean_absolute_difference_in_changes_between_members_as_percent_of_their_mean_size": 12.6}, "rev-vdW-DF2 against r²SCAN+rVV10": {"on_each_member's_sign": {"agree": 8, "disagree": 0, "too_close_to_tell": 2}, "on_each_pair's_order": {"agree": 37, "disagree": 0, "too_close_to_tell": 8}, "mean_difference": 0.012, "mean_absolute_difference_as_percent_of_the_mean_size": 12.8, "mean_absolute_difference_in_changes_between_members_as_percent_of_their_mean_size": 12.8}, "ωB97M-V against r²SCAN+rVV10": {"on_each_member's_sign": {"agree": 3, "disagree": 0}, "on_each_pair's_order": {"agree": 3, "disagree": 0}, "mean_difference": 0.0, "mean_absolute_difference_as_percent_of_the_mean_size": 0.0, "mean_absolute_difference_in_changes_between_members_as_percent_of_their_mean_size": 0.0}, "RPBE against r²SCAN+rVV10": {"on_each_member's_sign": {"agree": 8, "disagree": 0, "too_close_to_tell": 2}, "on_each_pair's_order": {"agree": 35, "disagree": 0, "too_close_to_tell": 10}, "mean_difference": 0.001, "mean_absolute_difference_as_percent_of_the_mean_size": 18.1, "mean_absolute_difference_in_changes_between_members_as_percent_of_their_mean_size": 20.4}}}]}